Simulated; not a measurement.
{"formula": "LaIrZn", "space_group": "Pnma", "property": "electric field gradients and quadrupole couplings", "method": {"name": "r²SCAN", "program": "dft", "known_error": "These runs use's own PAW data, which differ from the ground state's."}, "notes": ["The gradients are for atoms at rest. Vzz is the tensor's principal value of largest size. A coupling is the size of eQVzz/h, for the isotope's tabulated quadrupole moment Q (Stone, IAEA, INDC(NDS)-0833, 2021). A site's number counts its element's sites in the structure's order.", "Spin–orbit coupling is left out, which can move the gradients at and beside Ir. In our tests it moved some heavy elements' by next to nothing, and Bi's in Bi₂Se₃ by over half."], "caution": "Some of these results are doubtful; see the notes after them.", "structure": {"cell": {"a": 7.38, "b": 4.076, "c": 16.532}, "sites": [["La", "4c", 0.0417, 0.25, 0.2183], ["La", "4c", 0.17, 0.25, 0.4403], ["Ir", "4c", 0.2352, 0.25, 0.0666], ["Ir", "4c", 0.2496, 0.25, 0.815], ["Zn", "4c", -0.0015, 0.25, 0.9407], ["Zn", "4c", 0.1333, 0.25, 0.6476]], "relaxed_in": "r²SCAN", "starting_structure": "a guess, made by putting other elements into another crystal's structure, and relaxing or resizing it with learned potentials"}, "values": {"sites": {"La1": {"Vzz_1e21_V_per_m2": -5.7, "asymmetry": 0.36, "isotope": "139La", "quadrupole_coupling_size_MHz": 28.4, "highest_NQR_line_MHz": 6.0}, "La2": {"Vzz_1e21_V_per_m2": -8.27, "asymmetry": 0.89, "isotope": "139La", "quadrupole_coupling_size_MHz": 41.2, "highest_NQR_line_MHz": 8.08}, "Ir1": {"Vzz_1e21_V_per_m2": 31.1, "asymmetry": 0.7, "Vzz_axis": "towards a neighbouring La", "isotope": "191Ir", "quadrupole_coupling_size_MHz": 613, "highest_NQR_line_MHz": 331}, "Ir2": {"Vzz_1e21_V_per_m2": 20.9, "asymmetry": 0.6, "Vzz_axis": "along b", "isotope": "191Ir", "quadrupole_coupling_size_MHz": 411, "highest_NQR_line_MHz": 218}, "Zn1": {"Vzz_1e21_V_per_m2": -2.04, "asymmetry": 0.76, "isotope": "67Zn", "quadrupole_coupling_size_MHz": 6.01, "highest_NQR_line_MHz": 1.65}, "Zn2": {"Vzz_1e21_V_per_m2": 3.69, "asymmetry": 0.11, "isotope": "67Zn", "quadrupole_coupling_size_MHz": 10.9, "highest_NQR_line_MHz": 3.26}}}, "ground_state": {"method": "r²SCAN", "program": "dft", "energy_above_hull_meV_per_atom": 0, "magnetic_order": "none"}, "notes_on_the_results": {"notes": ["By Löwdin's projections in the DFT code, Ir1's d orbitals hold 8.38 electrons, and dxy + dx²−y² − (dxz + dyz)/2 − dz² is +0.01, with z along the axis of Vzz; Ir2's d orbitals hold 8.27 electrons, and dxy + dx²−y² − (dxz + dyz)/2 − dz² is +0.01, with z along the axis of Vzz. These counts move charge from anions to cations, so they compare only between sites with like neighbours, and to about 0.03 electron. A positive imbalance makes Vzz more positive, but uneven p orbitals, which aren't counted, often outweigh it.", "The gradient at Ir1 and Ir2 is less sure than the known error says.", "At La1, La2, Zn1 and Zn2, a coarser mesh of k-points may change the gradient by up to a quarter, or by 0.04 × 10²¹ V/m² where it is small.", "Where the asymmetry is near 1, Vzz's sign and axis say little."]}, "run_times": {"this_property": ["r²SCAN single point with electric field gradients (24 atoms, 396 k-points): 91 s on 16 vCPUs (Intel Xeon).", "r²SCAN single point with electric field gradients on a coarser k-mesh as a check (24 atoms, 180 k-points): 86 s on 4 vCPUs (Intel Xeon).", "r²SCAN single point (24 atoms, 180 k-points): 85 s on 16 vCPUs (Intel Xeon).", "Together these used 53 vCPU-minutes."]}}